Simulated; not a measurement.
{"defect": "interstitial Cl", "place": "1.1 Å into the amorphous SiO₂ from interface 1, the Si face, (0001), of 4H-SiC under SiO₂", "stack": "SiO₂ on the polar faces of 4H-SiC", "series": ["an interstitial at one place by the interface (at atom O253) in a stack of SiO₂ on the polar faces of 4H-SiC, by its element"], "model": "The clean cell has 282 atoms and is 11.1 × 11.1 Å in the plane. It repeats 15 Å of 4H-SiC and 11 Å of amorphous SiO₂, with no vacuum. In the plane the 4H-SiC has r²SCAN's lattice constant (a = 3.078 Å). The film is one small, fully bonded network of about 2.2 g/cm³, which stands in for the glass. Interface 1 has 11 Si–O bonds to the film, with one C adatom on three Si. Interface 2 has eight C–Si and three C–O bonds to the film. The cell is one of 48 networks that were annealed by switching bonds under a model of springs, with eight H atoms on chosen sorts of site. The learned potential PET-MAD relaxed the lowest, and r²SCAN chose among eight for a low energy, a clean gap, a small field in the channel and a usual density. The cell was aged until 47 anneals and pushes with PET-MAD proposed nothing that r²SCAN put 0.01 eV lower. r²SCAN then relaxed its atoms and its period. A real interface has many local structures, and this is only one.", "method": "Plane-wave PAW DFT in our DFT code, with waves that fade out about a cutoff of 510 eV and end at 561, the one k-point (¼, ¼, ¼) and 0.01 eV of Gaussian smearing. The meta-GGA r²SCAN and the screened hybrid HSE06 each relaxed all the atoms, at a fixed lattice. The learned potential PET-MAD, which knows no charge, relaxed 78 starts near this site and proposed 30 forms. Rough neutral single points, and then the relaxed states' orbitals, suggested which charges could be stable with the Fermi level between about -1.6 and 4.7 eV on HSE06's scale below. No charge past ±4 was tried, nor past ±2 in a cell that differs from the clean one only by an O atom or an added H. r²SCAN relaxed the likeliest forms, and some that were built by rule, with the charge +3, +2, +1, 0 or −1. In each charge that it held, it also relaxed any new form among the lowest two that another learned potential found from those forms and 32 or more distortions. That search had two rounds, whose starts and forms are counted together, repeats included. The second had more and other distortions, and handed up to twice as many forms to r²SCAN. HSE06 relaxed the lowest of them and further starts, with the charge +1, 0 or −1. Each charge's lowest state was then solved again, in every functional, with a free spin and a search for lower electronic states. A charge counts only if it stays at the defect. Its periodic images are removed by this study's own solution of Komsa and Pasquarello's model, with a Gaussian charge and a fitted dipole between layers of calculated permittivity, lined up at the far atoms. As a check, HSE06 relaxed each state again in a cell of twice the area, without that search. A layer's band edges are calculated apart, in the same functional on a k-mesh, and lined up by the potential at its inner atoms. They are the bulk material's, and lack a thin layer's confinement, though a monolayer's are those of the lone sheet. A crystal's have r²SCAN's shift from spin–orbit coupling, which nothing else has, and a glass's lie in the tails of its bands. No energy has vibrations or temperature.", "known_errors": "Against 10 measured levels of dangling bonds at Si and SiC under SiO₂, HSE06 was 0.58 eV off on average (28% of the gap). That failed our check, as it did no better between like cases than predicting no change. On Si its +1/0 levels were on average 0.31 eV too low (28%), and its 0/−1 levels 0.13 eV too high (12%). On SiC those of a C adatom over a second-layer C, which may not be the measured centre, were 2.01 eV too high (62%). On the hollow site, which was tried afterwards, its +1/0 level was 0.43 eV too low (13%), and its 0/−1 level 0.92 eV too high (28%). Against 46 measured levels of main-group defects in bulk crystals, placed in the middle of such stacks' channels, HSE06 gave a value for 43, and was 0.13 eV off on average (7% of the gap). That missed our marks, but beat predicting no change between like cases. Against 24 measured levels of transition metals placed likewise, HSE06 was 0.18 eV off on average (13% of the gap). That passed our check. Against 9 measured levels in insulators, which are less surely assigned, HSE06 gave a value for 7, and was 0.54 eV off on average (8% of the insulator's calculated gap), mostly too low. That missed our marks, but beat predicting no change between like cases. Against 36 measured valence offsets at insulators, HSE06 was 0.73 eV off on average (36% of their size), mostly too low. That missed our marks, but beat predicting no change between like cases. HSE06's isotropic hyperfine couplings were a median of 22% from 9 measured ones. That missed our marks, but beat predicting no change between like cases. This stack's HSE06 barrier for holes from 4H-SiC into amorphous SiO₂, at its (0001) face, is 0.64 eV (23%) under the median of 4 laboratories' measurements, which span 1.1 eV. This stack's HSE06 barrier for electrons from the valence edge of 4H-SiC into amorphous SiO₂, at its (0001) face, is 0.72 eV (12%) under one laboratory's measurement. A 4×4 k-mesh moved r²SCAN's formation energies of seven defects by up to 0.03 eV (about 1%) in a stack on Si that is 12 Å wide, and a Si vacancy's by 0.18 eV (about 5%) in one of 11 Å. The search for forms had one round unless the method says two, and it can miss a lower one, above all in a glass. After one round, a harder search put some charge over 0.1 eV lower in r²SCAN in 18 of 70 random defects, by 0.55 eV on average (19% of those formation energies) and up to 1.3. After two, a third round did so in 8 of 50 others, by 0.47 eV on average (23% of those formation energies) and up to 1.0. A state with fewer than two unpaired electrons had our DFT code's light search for lower electronic states, and its standard one lowered none of 180 such states. In 139 defects, VASP's r²SCAN levels on the same structures differed by 0.02 eV on average (0.8% of the first layer's HSE06 gap).", "notes": ["The defect may have further levels in its own layer's wider gap, since a charge whose orbital lies in the bands of 4H-SiC can't be kept on it here.", "In charge −1 it lies 2.8 Å into the amorphous SiO₂ from interface 1, the Si face, (0001), of 4H-SiC under SiO₂."], "conventions": "Edges, levels and orbitals count from each functional's own valence edge of 4H-SiC, where that layer comes nearest to the defect. A formation energy has the Fermi level there, and exchanges atoms with Cl₂ molecules. Atoms keep their numbers in the clean stack. The near atoms' places count from the defect's centre, with z across the layers. Each is at its periodic image nearest that, so a bond may cross the cell's edge. An IAO charge is an atom's charge in our DFT code's intrinsic atomic orbitals. A distortion includes any shift of whole layers against each other, which so small a cell can exaggerate.", "band_edges_eV": {"HSE06": {"4H-SiC": {"valence": 0.0, "conduction": 3.13}, "amorphous SiO₂": {"valence": -2.23, "conduction": 5.24}}, "HISS": {"4H-SiC": {"valence": 0.0, "conduction": 3.67}, "amorphous SiO₂": {"valence": -2.6, "conduction": 5.94}}, "TASK": {"4H-SiC": {"valence": 0.0, "conduction": 2.96}, "amorphous SiO₂": {"valence": -2.06, "conduction": 6.43}}, "r²SCAN": {"4H-SiC": {"valence": 0.0, "conduction": 2.6}, "amorphous SiO₂": {"valence": -1.81, "conduction": 4.55}}, "G₀W₀ from HSE06, in the bulk crystal, on HSE06's scale, with no like correction to the defect's levels": {"known_error": "G₀W₀'s edges aren't shown to be better than the hybrids'. It has no vertex terms or vibrations, its gap of Si is 1.41 eV, or 26% over the 1.12 measured at room temperature, and a start from r²SCAN made seven crystals' gaps 6 to 15% narrower.", "4H-SiC": {"valence": -0.68, "conduction": 3.01}}}, "lowest held charges as the Fermi level rises through the gap of 4H-SiC": {"HSE06": ["+1", "−1"], "HISS": ["+1", "−1"], "TASK": ["−1"], "r²SCAN": ["−1"]}, "charge_transition_levels": [{"charges": "+1/0", "eV": {"HSE06": 0.64, "HISS": 0.93, "TASK": -0.07, "r²SCAN": -0.02}, "against 4H-SiC": {"in the gap": ["HSE06", "HISS"], "under the valence edge": ["TASK", "r²SCAN"]}, "in_HSE06": {"both_charges_can_be_the_lowest": false, "mass_weighted_distortion_angstrom_root_u": 5.9, "note": "The two charges differ in their bonds, so the distortion and any relaxation energy include that rebonding, which may have a barrier.", "from the edges of 4H-SiC, eV": {"over_valence": 0.64, "under_conduction": 2.5}, "from the edges of amorphous SiO₂, eV": {"over_valence": 2.87, "under_conduction": 4.61}, "eV in a cell of twice the area": 0.7}}, {"charges": "+1/−1", "eV": {"HSE06": 0.47, "HISS": 0.86, "TASK": -0.13, "r²SCAN": -0.05}, "against 4H-SiC": {"in the gap": ["HSE06", "HISS"], "under the valence edge": ["TASK", "r²SCAN"]}, "in_HSE06": {"both_charges_can_be_the_lowest": true, "mass_weighted_distortion_angstrom_root_u": 18.1, "note": "The two charges differ in their bonds, so the distortion and any relaxation energy include that rebonding, which may have a barrier.", "from the edges of 4H-SiC, eV": {"over_valence": 0.47, "under_conduction": 2.66}, "from the edges of amorphous SiO₂, eV": {"over_valence": 2.7, "under_conduction": 4.77}, "eV in a cell of twice the area": 0.51}}, {"charges": "0/−1", "eV": {"HSE06": 0.3, "HISS": 0.79, "TASK": -0.19, "r²SCAN": -0.07}, "against 4H-SiC": {"in the gap": ["HSE06", "HISS"], "under the valence edge": ["TASK", "r²SCAN"]}, "in_HSE06": {"both_charges_can_be_the_lowest": false, "mass_weighted_distortion_angstrom_root_u": 14.7, "note": "The two charges differ in their bonds, so the distortion and any relaxation energy include that rebonding, which may have a barrier.", "from the edges of 4H-SiC, eV": {"over_valence": 0.3, "under_conduction": 2.83}, "from the edges of amorphous SiO₂, eV": {"over_valence": 2.53, "under_conduction": 4.94}, "at the fixed atoms of charge 0": {"vertical_level_eV": 2.08, "relaxation_energy_eV": 1.78}, "eV in a cell of twice the area": 0.32}}], "U = E(q+1) + E(q−1) − 2E(q), in eV, by q": {"0": {"HSE06": -0.34, "HISS": -0.14, "TASK": -0.12, "r²SCAN": -0.04}}, "charge_states": [{"charge": "+1", "formation_energy_eV": {"HSE06": 2.7, "HISS": 2.29, "r²SCAN": 2.99}, "in_HSE06": {"net_spin_moment_mu_B": 0, "atoms": [{"atom": "Cl283", "bonds_angstrom": {"C162": 1.832, "Si174": 2.026}, "bond_angles_degrees": [103.3], "iao_charge": 0.28}, {"atom": "C162", "bonds_angstrom": {"Cl283": 1.832, "Si167": 1.893, "Si169": 1.894, "Si147": 2.001}, "bond_angles_degrees": [89.3, 92.2, 108.8, 109.5, 124.3, 133.7], "iao_charge": -0.84, "iao_charge_in_the_clean_stack": -1.08}, {"atom": "Si174", "bonds_angstrom": {"O241": 1.611, "C156": 1.808, "C161": 1.835, "Cl283": 2.026}, "bond_angles_degrees": [87.7, 101.5, 108.2, 110.0, 118.9, 123.6], "iao_charge": 1.3, "iao_charge_in_the_clean_stack": 1.29}], "new_bonds_angstrom": {"C162–Cl283": 1.83, "Si174–Cl283": 2.03}, "broken_bonds_angstrom": {"C162–Si174": 3.03}, "largest_move_of_a_host_atom_angstrom": {"within 5 Å": 0.91, "beyond": 0.42}, "included_correction_for_periodic_images_eV": 0.1, "near_atoms_angstrom": {"Cl283": [0.09, 0.11, -0.82], "O241": [-0.82, -2.13, -0.07], "Si174": [-0.49, -1.67, -1.58], "C162": [0.27, 1.16, -2.32], "O253": [2.07, 1.58, -0.22], "O238": [-1.43, 2.19, -0.19], "O250": [2.1, 0.15, 1.97], "Si220": [-0.93, -2.29, 1.55], "Si215": [2.0, 1.67, 1.39], "O235": [0.58, -2.08, 2.05], "O225": [-3.07, 0.04, -0.25], "O232": [0.64, 2.37, 1.94], "Si167": [-1.19, 2.26, -1.82], "Si169": [2.07, 1.5, -1.83], "Si219": [-2.77, 1.49, 0.45], "O236": [-1.89, -1.24, 2.3], "C161": [1.06, -2.26, -2.36], "C156": [-2.06, -1.49, -2.47], "Si147": [0.17, 0.8, -4.28]}}, "change of HSE06's formation energy in a cell of twice the area, eV": -0.12, "higher_forms_without_the_electronic_search": {"HSE06": [{"eV_higher": 0.05, "net_spin_moment_mu_B": 0, "new_bonds_angstrom": {"Si174–Cl283": 2.23, "O241–Cl283": 1.63}, "broken_bonds_angstrom": {"Si174–O241": 2.76}}], "r²SCAN": [{"eV_higher": 0.77, "net_spin_moment_mu_B": 0, "new_bonds_angstrom": {"Si220–Cl283": 2.16, "O241–Cl283": 1.65}, "broken_bonds_angstrom": {"Si220–O241": 3.02}}]}}, {"charge": "0", "formation_energy_eV": {"HSE06": 3.34, "HISS": 3.22, "r²SCAN": 2.97}, "in_HSE06": {"net_spin_moment_mu_B": 1, "atoms": [{"atom": "Cl283", "bonds_angstrom": {"Si174": 2.043}, "iao_charge": -0.18}, {"atom": "C162", "bonds_angstrom": {"Si167": 1.863, "Si169": 1.868, "Si147": 1.869}, "bond_angles_degrees": [113.6, 113.8, 119.5], "iao_charge": -0.88, "iao_charge_in_the_clean_stack": -1.08}, {"atom": "Si174", "bonds_angstrom": {"O241": 1.65, "C156": 1.863, "C161": 1.877, "Cl283": 2.043}, "bond_angles_degrees": [87.1, 100.1, 110.0, 113.7, 116.1, 123.3], "iao_charge": 1.26, "iao_charge_in_the_clean_stack": 1.29}], "new_bonds_angstrom": {"Si174–Cl283": 2.04}, "broken_bonds_angstrom": {"C162–Si174": 2.86}, "largest_move_of_a_host_atom_angstrom": {"within 5 Å": 1.19, "beyond": 0.49}, "hirshfeld_spins": {"C162": 0.54}, "hyperfine_couplings_MHz": [{"atom": "C162", "isotope": "C-13", "isotropic": 89.4, "principal_values": [28.0, 28.1, 212.2]}, {"atom": "Cl283", "isotope": "Cl-35", "isotropic": 25.5, "principal_values": [9.7, 10.6, 56.1]}, {"atom": "C125", "isotope": "C-13", "isotropic": 24.3, "principal_values": [18.9, 19.1, 35.0]}, {"atom": "Si167", "isotope": "Si-29", "isotropic": 32.3, "principal_values": [30.0, 32.6, 34.2]}], "localised_orbitals": [{"eV": 1.98, "spin": "down", "filling": 0.0, "share_on_the_near_atoms": 0.71, "largest_shares": {"C162": 0.49, "Cl283": 0.08}}], "included_correction_for_periodic_images_eV": 0.0, "near_atoms_angstrom": {"Cl283": [0.0, 0.0, 0.0], "Si174": [-0.43, -1.43, -1.4], "O241": [-0.88, -2.4, -0.15], "O253": [2.13, 1.56, -0.24], "O238": [-1.47, 2.22, -0.22], "C162": [0.24, 1.13, -2.49], "Si220": [-0.93, -2.35, 1.49], "Si215": [2.03, 1.64, 1.36], "O250": [2.16, 0.14, 2.01], "O235": [0.58, -2.13, 2.02], "Si169": [1.97, 1.41, -1.84], "Si167": [-1.16, 2.15, -1.83], "O232": [0.66, 2.34, 1.93], "O225": [-3.13, 0.05, -0.25], "Si219": [-2.78, 1.49, 0.44], "O236": [-1.9, -1.29, 2.25], "C161": [1.04, -2.18, -2.29], "C156": [-2.0, -1.43, -2.4], "Si147": [0.17, 0.85, -4.34]}}, "change of HSE06's formation energy in a cell of twice the area, eV": -0.05, "higher_forms_without_the_electronic_search": {"r²SCAN": [{"eV_higher": 1.01, "net_spin_moment_mu_B": 1, "new_bonds_angstrom": {"Si220–Cl283": 2.07}, "broken_bonds_angstrom": {"Si220–O241": 2.96}}]}}, {"charge": "−1", "formation_energy_eV": {"HSE06": 3.64, "HISS": 4.01, "r²SCAN": 2.9}, "in_HSE06": {"net_spin_moment_mu_B": 0, "atoms": [{"atom": "Cl283", "bonds_angstrom": {"Si215": 2.356}, "iao_charge": -0.4}], "new_bonds_angstrom": {"Si215–Cl283": 2.36}, "largest_move_of_a_host_atom_angstrom": {"within 5 Å": 0.89, "beyond": 0.35}, "localised_orbitals": [{"eV": -0.69, "spin": "both", "filling": 1.0, "share_on_the_near_atoms": 0.38, "largest_shares": {"Cl283": 0.23, "O253": 0.04}}, {"eV": -0.39, "spin": "both", "filling": 1.0, "share_on_the_near_atoms": 0.61, "largest_shares": {"Cl283": 0.35, "O232": 0.09, "O250": 0.06}}, {"eV": -0.23, "spin": "both", "filling": 1.0, "share_on_the_near_atoms": 0.74, "largest_shares": {"Cl283": 0.46, "O232": 0.08}}], "included_correction_for_periodic_images_eV": 0.19, "near_atoms_angstrom": {"O241": [-0.58, -1.43, -0.16], "Cl283": [-0.09, 0.71, 1.72], "Si174": [-0.32, -1.02, -1.73], "O253": [1.87, 1.41, -0.18], "C162": [0.15, 0.77, -2.33], "Si220": [-0.78, -1.96, 1.38], "O238": [-1.47, 2.06, -0.21], "Si169": [1.89, 1.32, -1.78], "O235": [0.7, -2.03, 2.04], "Si167": [-1.15, 2.05, -1.82], "Si215": [2.05, 1.66, 1.43], "O225": [-3.15, -0.01, -0.29], "Si219": [-2.82, 1.42, 0.44], "O236": [-1.92, -1.28, 2.33], "O250": [2.51, 0.22, 2.13], "C161": [1.06, -2.16, -2.37], "O232": [1.23, 2.94, 2.13]}}, "change of HSE06's formation energy in a cell of twice the area, eV": -0.04, "higher_forms_without_the_electronic_search": {"r²SCAN": [{"eV_higher": 0.37, "net_spin_moment_mu_B": 0, "new_bonds_angstrom": {"Si174–Cl283": 2.25}}]}}], "charges_tried_and_not_held": {"r²SCAN": {"+3": "a hole lay in the stack's own filled states, wholly or in part", "+2": "a hole lay in the stack's own filled states, wholly or in part"}}, "agreement_of_the_functionals": {"formation_energies_of_one_sign": "3 of 3"}, "run_times": ["r²SCAN relaxation in our DFT code (282 atoms): 48 s on 16 vCPUs (AMD EPYC).", "search of the defect's forms with the learned potential PET-MAD, 2 runs (283 atoms): 499 to 590 s each on 16 vCPUs (AMD EPYC, Intel Xeon).", "r²SCAN single point with a search for lower states in our DFT code (282 atoms): 100 s on 16 vCPUs (AMD EPYC).", "r²SCAN rough single points on the proposed forms in our DFT code, 8 runs (283 atoms): 86 to 155 s each on 16 vCPUs (AMD EPYC 9755, Intel Xeon 6975P-C).", "r²SCAN relaxation in our DFT code, 24 runs (282 to 283 atoms): 11 to 28 s each on one H100.", "relaxations with a learned potential, and not DFT, 6 runs (283 atoms): 9 to 21 s each on one shared H100.", "r²SCAN single point with a search for lower states in our DFT code, 4 runs (283 atoms): 11 to 13 s each on one H100.", "HSE06 relaxation in our DFT code (282 atoms): 221 s on 16 vCPUs (AMD EPYC).", "HSE06 single point with a search for lower states in our DFT code (282 atoms): 29 s on one H200.", "HSE06 relaxation in our DFT code, 7 runs (283 to 565 atoms): 15 to 58 s each on one H100.", "HSE06 single point with a search for lower states in our DFT code, 5 runs (283 atoms): 31 to 38 s each on one H100.", "HISS single point with a search for lower states in our DFT code, 3 runs (283 atoms): 47 to 66 s each on one H100.", "HISS single point with a search for lower states in our DFT code (282 atoms): 53 s on one H200.", "TASK single point with a search for lower states in our DFT code, 3 runs (283 atoms): 11 to 13 s each on one H100.", "TASK single point with a search for lower states in our DFT code (282 atoms): 84 s on 16 vCPUs (AMD EPYC).", "HSE06 relaxation in our DFT code (564 atoms): 32 s on one H200."]}